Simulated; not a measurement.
{"step": "Al(C2H5)3Cl* → Al(C2H5)3* + Cl*", "face": "Al₃Ti(110)", "about": "Part of a network of reactions for the thermal atomic layer deposition of Al3Ti on itself. The slab was cut from the crystal at rev-vdW-DF2's lattice (a = 3.833, c = 8.610 Å), and is 8.1 Å thick, with its lowest 57% of atoms held and Al outermost. In rev-vdW-DF2 it had the lowest surface energy of 23 endings of 9 low-index faces that aren't polar, each in its smallest cell, at chemical potentials midway between those of the film's equilibria with its two neighbouring solids. In rev-vdW-DF2's tests of this slab with Cl, CO and an adatom, a finer k-mesh than the energies' moved an energy of adsorption by up to 0.03 eV (1.9%), a wider cell (where the site was the same) by 0.007 eV (0.5%), and more held layers by 0.07 eV (4.5%), where the percentages are of those energies' mean size.", "method": "Plane-wave PAW DFT in our DFT code. rev-vdW-DF2 made the structures and vibrations, from starts that learned potentials proposed, and r²SCAN+rVV10, optB88-vdW and RPBE are single points on those structures. optB88-vdW is close kin to rev-vdW-DF2, so their agreement shows little, and RPBE has no dispersion, so it binds large fragments too weakly. A star marks what is adsorbed. Each fragment is alone in its cell on a clean face, where a film that grows is crowded and rough. Energies are electronic, with no zero-point energy unless they say so. The slab is Al66Ti18, with its lowest 48 atoms held, in a cell of 1.40 nm² by 27.5 Å, with a dipole correction. Its k-mesh is 2×2 shifted for structures and 3×3 shifted for energies, which are extrapolated from a Gaussian smearing of 0.2 eV. Each energy had a search for lower electronic states. rev-vdW-DF2's also tested for a magnet, and the other methods have spin only where it found one. Wavenumbers are with the slab held still, so by the reduced mass the stretch of a bond to one of its atoms is too low, by up to about half where that atom is much the lighter. Reactants and products are each at their lowest found, and apart, from runs that aren't among those timed here. For a metal complex that any cycle doses, a whole silane, H2, O2, O3 and N2O, that is only among the forms in which it lands from the gas. Atoms count as bonded within 1.22 times the sum of their covalent radii plus 0.1 Å, and hollows of different stacking aren't told apart.", "search": "The learned potential PET-MAD began 18 scans and 40 guesses with the bonds half made, and refined the lowest, which it also tried at 24 other places. Another learned potential climbed from 32 copies of the lowest tops. DFT tried 4 of the lowest paths, and a lower one may exist. Moves between sites and conformers are taken to be faster than the step. One calculator jumped between all these structures, which is the likely cause of any warning on its trajectory's energy.", "known_errors": ["Against 15 barriers of small molecules on Ru, Rh, Ir and NiAl, derived from measurements (three are those of functionals that match molecular beams, one of them RPBE), the mean absolute error was 0.41 eV (46% of the mean size) in rev-vdW-DF2, 0.50 (55%) in r²SCAN+rVV10, 0.35 (39%) in optB88-vdW and 0.16 (18%) in RPBE. On average rev-vdW-DF2 put the 7 from the gas 0.56 eV (77%) too low, the 5 splittings on the surface 0.29 eV (31%) too low and the 3 recombinations 0.28 eV (22%) too high. In rev-vdW-DF2, 29 differences between them of over 0.2 eV (0.87 on average) were 58% off, and 86% had the right sign. So rev-vdW-DF2 missed our pass mark (0.2 eV and 25%, with differences under 50% off and 85% right in sign). RPBE met it. Trends between faces are barely tested. No measured case had a halogen, a precursor or a large ligand, or was on Mo or a silicide.", "In all 26 whole reactions that were checked against tabulated enthalpies (of metal halides, carbonyls and RuO₄), all four methods put the way from the gaseous precursor to the film too far uphill, by a mean 1.6 to 1.9 eV a molecule (47% to 57% of the mean size). Their spread doesn't show this error, and how it's shared among the steps is unknown.", "A random 162 steps were searched again on PET-MAD alone, about three times as hard and from another seed. In rev-vdW-DF2 its top was over 0.1 eV lower (about 14% of a typical barrier) in 24, and that much higher in 11. Only 10 of the lower ones were converged saddles that lead to the products, and those were at most 0.5 eV lower.", "As a test of the program alone, VASP made r²SCAN+rVV10 single points on the same structures for 1099 steps of smaller fragments without spin. Its barriers differed from our DFT code's by a mean 0.004 eV (0.6% of their mean size), and by at most 0.03."], "outcome": "On the lowest proposed path DFT couldn't converge this step's saddle, so the barrier is only an estimate, which may be too high or too low. The top is no stationary point: DFT relaxed it with its reacting coordinates held where PET-MAD's path was highest, and with springs on any other bond within the adsorbate that was about to part. ", "in_rev-vdW-DF2": {"apart": {"Al(C2H5)3Cl*": "C to 1 Al; Cl to 1 Al", "Cl*": "Cl to 2 Al"}, "at_the_top": {"bonds_to_the_slab_Å": {"Cl23–Al(s)": [2.37, 2.52]}, "own_bonds_Å": {"Al1–C2": 1.98, "C2–C5": 1.54, "Al1–C9": 1.98, "C9–C12": 1.54, "Al1–C16": 2.0, "C16–C19": 1.54}, "bader_charge_e": -0.97, "bader_charges_e": {"Al1": 2.21, "C2": -0.66, "C5": 0.03, "C9": -0.66, "C12": 0.03, "C16": -0.67, "C19": 0.03, "Cl23": -0.87}, "work_function_eV": {"clean": 4.3, "with_it": 4.42}, "largest_move_of_a_slab_atom_Å": 0.07, "structure_Å": "Al1 0.00 0.00 3.82; C2 -1.28 1.36 4.47; H3 -0.87 1.77 5.41; H4 -2.23 0.87 4.75; C5 -1.56 2.52 3.50; H6 -0.64 3.04 3.19; H7 -2.24 3.28 3.92; H8 -2.04 2.15 2.57; C9 -0.12 -1.91 4.31; H10 0.42 -2.01 5.28; H11 -1.17 -2.18 4.53; C12 0.48 -2.92 3.32; H13 -0.08 -2.92 2.36; H14 1.53 -2.69 3.07; H15 0.46 -3.96 3.70; C16 1.72 0.69 3.08; H17 1.55 1.13 2.08; H18 2.42 -0.15 2.92; C19 2.37 1.75 3.98; H20 2.59 1.37 4.99; H21 3.33 2.12 3.57; H22 1.72 2.63 4.11; Cl23 -2.57 -0.84 2.04; Al(s) -1.31 -0.90 0.04; Al(s) -4.10 -0.90 0.04"}}, "notes": ["Al(C2H5)3* has no energy, as it relaxed to Al(C2H5)* + 2 C2H5*.", "Past the top further bonds part, to give Al(C2H5)2* + C2H5* + Cl*, so the path doesn't end at the equation's products, and any backward rate follows only from detailed balance."], "run_times": ["a search for a fragment's poses with the learned potential PET-MAD (107 atoms): 1,030 s on 16 vCPUs (AMD EPYC).", "a search for a step's saddles with the learned potential PET-MAD (107 atoms): 1,919 s on 16 vCPUs (AMD EPYC).", "rev-vdW-DF2 search for a saddle and its ends in our DFT code, with the learned potential PET-MAD choosing the steps (107 atoms): 3,742 s on 16 vCPUs (AMD EPYC).", "rev-vdW-DF2 relaxation of a slab in our DFT code (84 atoms): 22 s on 16 vCPUs (AMD EPYC).", "rev-vdW-DF2 single point on a slab in our DFT code, with a search for lower electronic states, 3 runs (84 to 107 atoms): 15 to 434 s each on 16 vCPUs (AMD EPYC, Intel Xeon).", "r²SCAN+rVV10 single point on a slab in our DFT code, with a search for lower electronic states, 2 runs (84 to 107 atoms): 85 to 156 s each on 16 vCPUs (AMD EPYC).", "optB88-vdW single point on a slab in our DFT code, with a search for lower electronic states, 2 runs (84 to 107 atoms): 29 to 47 s each on 16 vCPUs (AMD EPYC).", "RPBE single point on a slab in our DFT code, with a search for lower electronic states, 2 runs (84 to 107 atoms): 21 to 50 s each on 16 vCPUs (AMD EPYC, Intel Xeon).", "searches for saddles and their ends with a learned potential, and not DFT (107 atoms): 27 s on one shared H100.", "rev-vdW-DF2 force constants of an adsorbate by finite differences in our DFT code, 4 runs (107 atoms): 344 to 1,208 s each on 16 vCPUs (AMD EPYC, Intel Xeon)."]}